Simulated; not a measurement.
{"formula": "BaBiBS4", "space_group": "P2_1/m", "property": "electric field gradients and quadrupole couplings", "method": {"name": "r²SCAN", "program": "dft", "known_error": "In our tests on 74 crystals, 83 quadrupole couplings of various elements lay typically 10% from the measured ones, and within 25% four times in five, though small ones can be far off."}, "notes": ["The gradients are for atoms at rest. Vzz is the tensor's principal value of largest size. A coupling is the size of eQVzz/h, for the isotope's tabulated quadrupole moment Q (Stone, IAEA, INDC(NDS)-0833, 2021, and for Bi arXiv:2503.19488). A site's number counts its element's sites in the structure's order. The gradients are calculated with harder PAW data than usual, which can change the gradients at elements other than Bi by about a tenth.", "Spin–orbit coupling is left out, which can move the gradients at and beside Bi. In our tests it moved some heavy elements' by next to nothing, and Bi's in Bi₂Se₃ by over half.", "The remaining notes are on the crystal's structure and ground state.", "Without spin–orbit coupling, the gap in r²SCAN of a compound of Pb, Bi or Po can be far wider than the real one, as it is in PbTe and Bi₂Te₃.", "With spin–orbit coupling a gap in r²SCAN is usually too narrow, so it needn't be nearer the real one than the gap without."], "caution": "Some of these results are doubtful; see the notes after them.", "structure": {"cell": {"a": 6.361, "b": 6.455, "c": 8.37, "beta": 108.53}, "sites": [["Ba", "2e", 0.2106, 0.25, 0.4291], ["Bi", "2e", 0.2635, 0.25, 0.9631], ["B", "2e", 0.7123, 0.25, 0.8102], ["S", "2e", 0.8904, 0.25, 0.0485], ["S", "2e", 0.8993, 0.25, 0.6635], ["S", "4f", 0.4798, 0.5119, 0.2347]], "relaxed_in": "r²SCAN", "starting_structure": "a calculated one from the Alexandria database"}, "values": {"sites": {"Ba": {"Vzz_1e21_V_per_m2": 6.12, "asymmetry": 0.15, "isotope": "137Ba", "quadrupole_coupling_size_MHz": 34.9, "highest_NQR_line_MHz": 17.5}, "Bi": {"Vzz_1e21_V_per_m2": 25.2, "asymmetry": 0.34, "Vzz_axis": "along b", "isotope": "209Bi", "quadrupole_coupling_size_MHz": 257, "highest_NQR_line_MHz": 42.5}, "B": {"Vzz_1e21_V_per_m2": 0.29, "asymmetry": 0.82, "isotope": "11B", "quadrupole_coupling_size_MHz": 0.28, "highest_NQR_line_MHz": 0.155}, "S1": {"Vzz_1e21_V_per_m2": -8.16, "asymmetry": 0.64, "isotope": "33S", "quadrupole_coupling_size_MHz": 13.7, "highest_NQR_line_MHz": 7.29}, "S2": {"Vzz_1e21_V_per_m2": 7.97, "asymmetry": 0.84, "isotope": "33S", "quadrupole_coupling_size_MHz": 13.4, "highest_NQR_line_MHz": 7.44}, "S3": {"Vzz_1e21_V_per_m2": 6.61, "asymmetry": 0.68, "isotope": "33S", "quadrupole_coupling_size_MHz": 11.1, "highest_NQR_line_MHz": 5.96}}}, "ground_state": {"method": "r²SCAN", "program": "dft", "energy_above_hull_meV_per_atom": 45, "magnetic_order": "none"}, "notes_on_the_results": {"notes": ["By Löwdin's projections, Bi's p orbital along the axis of Vzz holds 0.67 electrons, and the two across it 0.71 each on average. These counts move charge from anions to cations, so they compare only between sites with like neighbours, and to about 0.03 electron. In our tests an imbalance of under 0.2 electron followed the gradient poorly.", "Where the asymmetry is near 1, Vzz's sign and axis say little.", "The remaining notes are on the crystal's structure and ground state.", "The crystal lies 45 meV per atom above another structure of this formula, a measured one (COD 4316058) in space group C2/m."]}, "run_times": {"this_property": ["r²SCAN single point with electric field gradients (14 atoms, 120 k-points, 800 eV cutoff): 50 s on 4 vCPUs (AMD EPYC).", "r²SCAN single point (14 atoms, 120 k-points): 24 s on 4 vCPUs (AMD EPYC).", "Together these used 4.9 vCPU-minutes."]}}